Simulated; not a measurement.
{"material": "amorphous SiO₂/largely crystalline HfO₂ with an oxide layer of Nb", "family": "dipole layers between amorphous silica and largely crystalline hafnia", "design": {"dopant": "Nb", "codopant": null, "share": 50}, "added_cations_1e14_per_cm2": {"Nb": 7.26}, "method": "Learned potentials made this structure. NEP89 quenched the two films, and PET-MAD relaxed them, and then, with every mass set to 25 u, melted the middle of the stack at 5000 K, held it at 3200 K for 4.5 ps, cooled it to 1400 K in 9 ps and then to 100 K, and relaxed it. r²SCAN at 500 eV (PAW, Γ point, dipole correction) then relaxed it for up to 12 steps, towards 0.12 eV/Å. Atoms tagged 0 stayed where the potentials put them, and those tagged 2 moved as one body. The undoped stacks' and crystalline oxides' values were calculated beforehand in the DFT code, with the same PAW files. A threshold shift is the vacuum step of a blank, which is the same stack with a layer of HfO₂, less this stack's.", "check_against_measurements": "This method missed its check: for six elements, differences between mean shifts were 0.32 V off, where 0.25 was allowed and predicting no change gives 0.44. That supports a large change's direction, and not its size. The other quantities are unchecked. No measured shift was compared for Nb.", "limits": "There is no silicon channel, gate metal or fixed charge, and the layer was put at the interface by hand. The potentials have no explicit long-range electrostatics. PET-MAD's energies favour large dipoles more than r²SCAN's do, so it probably exaggerates differences between layers. The slab's free faces can set its gap. The melt's height is fixed by an assumed volume for each oxide, which the added thickness mostly repeats.", "note": "This is one small glass. Its step scatters from glass to glass by 0.6 to 1.2 V, depending on the layer, so only the mean of many is a prediction. A state's shares are as the DFT code divides it among the atoms, and another division would give other shares.", "zero_of_the_shifts": "The blank only adds HfO₂ to HfO₂, which should shift nothing, yet its vacuum step lies 0.26 ± 0.05 V from that of the stack with no layer, for an unknown cause. So the zero of these shifts is unsure by about that much, and those from the blank were mostly more negative than the measured ones. This layer's mean shift is negative from the blank and positive from the stack with no layer, so the calculation doesn't show which way it moves a threshold.", "threshold_shift_of_all_cells_V": {"mean": -0.194, "standard_error": 0.054, "cells": 128, "mean_from_the_stack_with_no_layer": 0.071}, "r2SCAN": {"vacuum_step_hafnia_less_silica_eV": -1.757, "slab_gap_eV": 3.323, "highest_filled_state_shares": {"Si": 0.0, "O": 0.95, "Hf": 0.02, "Nb": 0.02}, "lowest_empty_state_shares": {"Si": 0.0, "O": 0.3, "Hf": 0.03, "Nb": 0.66}, "threshold_shift_V": -0.038, "largest_force_left_eV_per_angstrom": 0.107, "dopants": {"Nb": {"effective_coordination_number": 4.71, "oxygen_bond_angstrom": 1.925, "share_of_its_oxygens_on_Si": 0.09, "share_of_its_oxygens_on_Hf": 0.71}}, "Si_O_Si_bridges": 46, "oxygens_on_one_Si": 4, "O_O_bonds": 0}, "structure_from_the_learned_potentials": {"cell_angstrom": [10.5, 10.5, 30.0], "elements": "Si O O Si O O Si O O O O O O O O O O O Si Si O Si O O O O Si Si O O Si O O Si Si O Si O Si Si O O O O Si Si O O O O O O O Si Si O O O Si Si Si O O Si O O O Si O O O Si O O O O Hf O O O O Hf O O O O Hf O O O O O O Hf O Hf O O Hf O O O O Hf Hf Hf Hf Hf O Hf Hf Hf Hf O Hf Hf Hf O Hf O O O O Hf O Hf O O O O O O O O O O Hf O O Hf O Hf O O O O Nb O O O O O O O Nb Nb O O Nb O Nb Nb O O O Nb O O O O O Nb", "tags": "0010011010001101100100001001101110110010011110000110110111001001011101011112112111121122221212222122122211212111212211221112211122121222112221121111111111111111111111111111", "positions_angstrom": [[9.808, 4.388, 6.143], [6.827, 3.411, 7.937], [9.44, 6.43, 12.135], [0.954, 9.727, 6.59], [6.502, 7.398, 5.594], [4.877, 6.803, 10.086], [2.996, 4.481, 9.254], [2.878, 5.903, 8.499], [8.525, 7.486, 9.925], [0.759, 0.532, 5.604], [5.803, 4.938, 6.146], [9.678, 7.114, 7.598], [5.159, 5.384, 12.602], [4.233, 1.052, 11.675], [9.866, 4.404, 7.757], [2.964, 8.3, 9.394], [9.628, 1.165, 11.975], [4.779, 7.23, 7.431], [6.358, 0.833, 6.578], [8.553, 0.162, 11.294], [8.28, 4.0, 5.748], [10.03, 7.358, 6.035], [0.396, 3.266, 5.65], [7.738, 0.859, 7.477], [6.122, 4.61, 10.287], [0.888, 8.255, 5.909], [6.811, 3.658, 6.34], [9.526, 7.813, 11.153], [2.061, 10.064, 11.139], [4.859, 0.7, 7.294], [0.072, 4.002, 9.128], [2.856, 7.85, 12.11], [5.854, 2.804, 12.694], [3.263, 0.778, 7.729], [5.825, 3.44, 9.207], [3.438, 4.758, 10.798], [3.914, 7.117, 8.774], [10.159, 9.804, 7.612], [5.779, 1.605, 11.581], [6.037, 6.415, 6.789], [4.265, 3.652, 8.755], [10.255, 3.718, 12.311], [5.988, 2.072, 10.036], [1.649, 3.686, 8.963], [4.918, 5.45, 11.0], [0.844, 1.93, 6.455], [7.196, 6.24, 7.948], [6.655, 10.052, 5.597], [10.175, 5.834, 5.468], [1.661, 2.04, 11.391], [10.487, 5.268, 10.14], [2.39, 1.992, 7.018], [0.576, 7.993, 10.677], [2.801, 0.966, 10.893], [7.415, 8.677, 5.991], [8.899, 9.15, 11.796], [9.978, 2.759, 9.972], [3.148, 1.033, 9.312], [9.21, 0.554, 8.124], [8.287, 7.394, 8.366], [0.05, 2.359, 11.453], [6.299, 2.237, 5.733], [8.869, 8.301, 5.347], [2.128, 8.504, 10.79], [10.222, 1.77, 7.655], [8.832, 4.885, 14.596], [7.023, 0.55, 11.748], [5.156, 4.014, 13.547], [7.6, 8.695, 7.634], [8.864, 0.248, 9.682], [2.43, 9.941, 7.258], [0.031, 5.216, 11.758], [6.272, 0.236, 21.012], [7.855, 0.118, 19.005], [6.182, 5.5, 20.982], [6.266, 9.045, 24.642], [6.816, 8.229, 15.951], [2.74, 5.531, 21.027], [2.768, 9.048, 24.644], [0.932, 5.667, 18.705], [9.94, 7.92, 20.301], [9.65, 9.275, 18.535], [3.039, 2.68, 16.69], [4.512, 6.643, 22.639], [5.831, 4.362, 14.983], [7.871, 8.095, 19.147], [4.511, 2.645, 24.216], [9.764, 6.606, 24.6], [1.014, 9.367, 22.83], [2.764, 3.793, 24.653], [9.602, 0.148, 14.498], [6.262, 1.352, 24.586], [3.588, 3.638, 13.892], [2.765, 10.482, 23.11], [1.007, 1.397, 22.631], [6.266, 10.483, 23.114], [4.51, 1.392, 22.63], [5.01, 5.815, 18.745], [9.766, 10.487, 23.116], [9.766, 9.05, 24.648], [9.928, 5.445, 20.95], [4.515, 9.365, 22.824], [8.015, 1.396, 22.634], [4.516, 7.899, 24.22], [0.85, 1.379, 20.469], [8.091, 1.361, 20.575], [1.012, 2.645, 24.22], [5.178, 5.664, 16.585], [6.259, 3.794, 24.643], [1.261, 1.508, 17.125], [8.194, 6.638, 20.486], [10.044, 4.227, 19.114], [8.017, 7.899, 24.221], [4.393, 3.21, 19.564], [6.263, 5.233, 23.119], [2.763, 5.234, 23.126], [4.33, 6.689, 20.497], [6.62, 2.709, 20.445], [1.015, 7.901, 24.225], [9.762, 1.354, 24.591], [0.864, 2.663, 15.462], [2.755, 0.843, 20.982], [1.051, 2.66, 18.84], [9.764, 5.236, 23.127], [8.018, 6.645, 22.638], [1.108, 6.811, 20.406], [9.749, 0.184, 21.016], [2.766, 8.051, 20.288], [8.015, 4.119, 22.833], [8.018, 9.368, 22.828], [0.375, 7.839, 13.637], [2.765, 6.606, 24.597], [6.873, 10.087, 15.286], [2.76, 1.352, 24.581], [1.014, 4.12, 22.838], [6.268, 6.603, 24.591], [2.721, 9.336, 18.473], [9.912, 0.636, 17.313], [4.51, 4.116, 22.828], [8.013, 2.647, 24.22], [9.762, 3.796, 24.653], [4.609, 1.459, 20.495], [9.601, 2.685, 20.399], [1.01, 6.648, 22.643], [6.337, 3.869, 17.533], [1.387, 5.536, 14.952], [6.02, 4.196, 19.343], [1.424, 5.645, 12.402], [5.763, 8.127, 20.572], [2.464, 10.497, 16.932], [8.057, 5.012, 19.32], [7.228, 6.065, 16.561], [0.893, 8.218, 18.03], [5.773, 8.768, 17.662], [7.912, 4.129, 16.096], [2.383, 3.736, 15.38], [2.369, 7.816, 15.335], [3.215, 7.515, 17.727], [6.314, 9.362, 19.284], [5.141, 7.227, 15.489], [8.532, 0.385, 15.804], [1.739, 6.766, 16.801], [10.228, 6.895, 16.231], [3.111, 5.238, 16.584], [8.041, 7.662, 14.388], [9.507, 6.671, 14.577], [8.611, 9.034, 16.838], [4.49, 10.415, 19.177], [7.899, 2.31, 15.734], [1.034, 10.413, 19.154], [9.339, 3.998, 17.263], [1.993, 7.044, 13.629]]}, "structure_after_r2SCAN": {"cell_angstrom": [10.5, 10.5, 30.0], "elements": "Si O O Si O O Si O O O O O O O O O O O Si Si O Si O O O O Si Si O O Si O O Si Si O Si O Si Si O O O O Si Si O O O O O O O Si Si O O O Si Si Si O O Si O O O Si O O O Si O O O O Hf O O O O Hf O O O O Hf O O O O O O Hf O Hf O O Hf O O O O Hf Hf Hf Hf Hf O Hf Hf Hf Hf O Hf Hf Hf O Hf O O O O Hf O Hf O O O O O O O O O O Hf O O Hf O Hf O O O O Nb O O O O O O O Nb Nb O O Nb O Nb Nb O O O Nb O O O O O Nb", "tags": "0010011010001101100100001001101110110010011110000110110111001001011101011112112111121122221212222122122211212111212211221112211122121222112221121111111111111111111111111111", "positions_angstrom": [[9.808, 4.388, 6.143], [6.827, 3.411, 7.937], [9.505, 6.527, 12.146], [0.954, 9.727, 6.59], [6.502, 7.398, 5.594], [4.888, 6.838, 10.073], [3.007, 4.489, 9.264], [2.878, 5.903, 8.499], [8.538, 7.504, 9.925], [0.759, 0.532, 5.604], [5.803, 4.938, 6.146], [9.678, 7.114, 7.598], [5.262, 5.478, 12.567], [4.244, 1.128, 11.701], [9.866, 4.404, 7.757], [2.971, 8.327, 9.338], [9.635, 1.24, 11.949], [4.779, 7.23, 7.431], [6.358, 0.833, 6.578], [8.567, 0.222, 11.29], [8.28, 4.0, 5.748], [10.03, 7.358, 6.035], [0.396, 3.266, 5.65], [7.738, 0.859, 7.477], [6.144, 4.646, 10.251], [0.888, 8.255, 5.909], [6.811, 3.658, 6.34], [9.556, 7.879, 11.128], [2.085, 10.113, 11.119], [4.859, 0.7, 7.294], [0.087, 4.06, 9.136], [2.931, 7.891, 11.994], [5.911, 2.881, 12.717], [3.263, 0.778, 7.729], [5.828, 3.454, 9.204], [3.477, 4.782, 10.804], [3.914, 7.117, 8.774], [10.159, 9.804, 7.612], [5.799, 1.667, 11.612], [6.037, 6.415, 6.789], [4.265, 3.652, 8.755], [10.311, 3.787, 12.307], [5.997, 2.112, 10.063], [1.656, 3.706, 8.972], [4.958, 5.49, 10.978], [0.844, 1.93, 6.455], [7.196, 6.24, 7.948], [6.655, 10.052, 5.597], [10.175, 5.834, 5.468], [1.677, 2.091, 11.36], [10.54, 5.33, 10.153], [2.39, 1.992, 7.018], [0.591, 8.066, 10.618], [2.825, 1.017, 10.889], [7.415, 8.677, 5.991], [8.926, 9.21, 11.777], [9.972, 2.83, 9.974], [3.184, 1.051, 9.311], [9.21, 0.554, 8.124], [8.287, 7.394, 8.366], [0.07, 2.427, 11.44], [6.299, 2.237, 5.733], [8.869, 8.301, 5.347], [2.144, 8.564, 10.723], [10.222, 1.77, 7.655], [9.023, 5.124, 14.594], [7.041, 0.605, 11.766], [5.276, 4.142, 13.551], [7.6, 8.695, 7.634], [8.865, 0.279, 9.682], [2.43, 9.941, 7.258], [0.08, 5.292, 11.776], [6.521, 0.617, 20.965], [8.078, 0.513, 18.931], [6.426, 5.895, 20.95], [6.518, 9.482, 24.606], [6.972, 8.536, 15.864], [2.992, 5.929, 20.994], [3.02, 9.484, 24.608], [1.148, 6.044, 18.669], [10.2, 8.311, 20.218], [9.869, 9.613, 18.411], [3.218, 2.984, 16.729], [4.765, 7.079, 22.604], [5.979, 4.558, 14.964], [8.116, 8.49, 19.095], [4.763, 3.081, 24.18], [10.017, 7.043, 24.565], [1.267, 9.803, 22.795], [3.017, 4.229, 24.617], [9.793, 0.398, 14.419], [6.514, 1.788, 24.551], [3.706, 3.824, 13.902], [3.017, 10.918, 23.074], [1.259, 1.833, 22.595], [6.519, 10.919, 23.078], [4.763, 1.828, 22.594], [5.233, 6.171, 18.704], [10.018, 10.923, 23.081], [10.018, 9.486, 24.612], [10.169, 5.85, 20.918], [4.768, 9.801, 22.789], [8.267, 1.832, 22.598], [4.769, 8.335, 24.184], [1.1, 1.759, 20.419], [8.339, 1.73, 20.532], [1.264, 3.081, 24.185], [5.36, 5.946, 16.538], [6.512, 4.23, 24.608], [1.48, 1.793, 17.145], [8.43, 7.049, 20.442], [10.258, 4.605, 19.083], [8.27, 8.335, 24.185], [4.622, 3.6, 19.586], [6.515, 5.669, 23.084], [3.016, 5.67, 23.09], [4.573, 7.084, 20.452], [6.881, 3.092, 20.406], [1.268, 8.337, 24.19], [10.015, 1.79, 24.555], [1.014, 2.964, 15.513], [3.003, 1.208, 20.95], [1.256, 3.034, 18.81], [10.017, 5.673, 23.091], [8.27, 7.081, 22.603], [1.346, 7.182, 20.373], [10.006, 0.581, 20.975], [3.007, 8.417, 20.194], [8.268, 4.555, 22.798], [8.271, 9.804, 22.792], [0.498, 8.048, 13.537], [3.017, 7.042, 24.561], [7.065, 10.36, 15.15], [3.013, 1.788, 24.546], [1.266, 4.556, 22.803], [6.52, 7.039, 24.555], [2.978, 9.687, 18.364], [10.12, 0.901, 17.212], [4.762, 4.552, 22.792], [8.265, 3.083, 24.185], [10.014, 4.232, 24.617], [4.846, 1.834, 20.46], [9.822, 3.072, 20.365], [1.263, 7.084, 22.607], [6.564, 4.162, 17.539], [1.538, 5.798, 14.967], [6.26, 4.575, 19.335], [1.449, 5.754, 12.445], [6.02, 8.509, 20.505], [2.714, 10.816, 16.823], [8.286, 5.429, 19.289], [7.399, 6.343, 16.494], [1.122, 8.608, 17.908], [5.984, 9.129, 17.601], [8.084, 4.384, 16.08], [2.544, 4.005, 15.406], [2.507, 8.081, 15.224], [3.43, 7.856, 17.629], [6.546, 9.757, 19.208], [5.309, 7.504, 15.444], [8.719, 0.666, 15.707], [1.931, 7.092, 16.746], [10.398, 7.198, 16.198], [3.291, 5.535, 16.566], [8.197, 7.907, 14.322], [9.657, 6.921, 14.553], [8.772, 9.331, 16.758], [4.736, 10.802, 19.116], [8.088, 2.577, 15.676], [1.315, 10.839, 19.053], [9.491, 4.273, 17.284], [2.095, 7.214, 13.569]]}, "run_times": ["melt and quench of 2 cells with the learned potential PET-MAD, 64 runs (172 atoms): 2,460 to 5,323 s each on 4 vCPUs (AMD EPYC, Intel Xeon).", "r²SCAN relaxation, 128 runs (172 atoms): 103 to 619 s each on 16 vCPUs (AMD EPYC, Intel Xeon).", "HSE06 single point, 4 runs (172 atoms): 422 to 573 s each on 16 vCPUs (AMD EPYC)."]}